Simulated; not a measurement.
{"step": "Ta(NH)Br* → TaNBr* + H*", "face": "ε-TaN(10-11)", "about": "Part of a network of reactions for the thermal atomic layer deposition of TaN on itself. The slab was cut from the crystal at rev-vdW-DF2's lattice (a = 5.210, c = 2.913 Å), and is 9.2 Å thick, with its lowest 58% of atoms held and N outermost. In rev-vdW-DF2 it had the lowest surface energy of 12 endings with the film's own formula, of 4 low-index faces that aren't polar, each in its smallest cell. In rev-vdW-DF2's tests of this slab with Cl, CO and an adatom, a finer k-mesh than the energies' moved an energy of adsorption by up to 0.02 eV (0.7%), a wider cell (where the site was the same) by 0.006 eV (0.3%), and more held layers by 0.03 eV (1.1%), where the percentages are of those energies' mean size. Vibrations are taken on a rigid slab, so by the reduced mass the stretch of a bond to one of its N, other than H's, can be a quarter or more too low. The film is taken to be this form of the crystal, though it may grow in another, or be amorphous.", "method": "Plane-wave PAW DFT in our DFT code. rev-vdW-DF2 made the structures and vibrations, from starts that learned potentials proposed, and r²SCAN+rVV10, optB88-vdW and RPBE are single points on those structures. optB88-vdW is close kin to rev-vdW-DF2, so their agreement shows little, and RPBE has no dispersion, so it binds large fragments too weakly. A star marks what is adsorbed. Each fragment is alone in its cell on a clean face, where a film that grows is crowded and rough. Energies are electronic, with no zero-point energy unless they say so. The slab is Ta48N48, with its lowest 56 atoms held, in a cell of 1.12 nm² by 25 Å, with a dipole correction. Its k-mesh is 2×2 shifted for structures and 3×3 shifted for energies, which are extrapolated from a Gaussian smearing of 0.2 eV. Each energy had a search for lower electronic states. rev-vdW-DF2's also tested for a magnet, and the other methods have spin only where it found one. Wavenumbers are with the slab held still, so by the reduced mass the stretch of a bond to one of its atoms is too low, by up to about half where that atom is much the lighter. Reactants and products are each at their lowest found, and apart, from runs that aren't among those timed here. Atoms count as bonded within 1.22 times the sum of their covalent radii plus 0.1 Å, and hollows of different stacking aren't told apart.", "search": "The learned potential PET-MAD began 18 scans and 40 guesses with the bonds half made, and refined the lowest, which it also tried at 24 other places. Another learned potential climbed from 32 copies of the lowest tops. DFT tried 2 of the lowest paths, and a lower one may exist. Moves between sites and conformers are taken to be faster than the step. One calculator jumped between all these structures, which is the likely cause of any warning on its trajectory's energy.", "known_errors": ["Against 15 barriers of small molecules on Ru, Rh, Ir and NiAl, derived from measurements (three are those of functionals that match molecular beams, one of them RPBE), the mean absolute error was 0.41 eV (46% of the mean size) in rev-vdW-DF2, 0.50 (55%) in r²SCAN+rVV10, 0.35 (39%) in optB88-vdW and 0.16 (18%) in RPBE. On average rev-vdW-DF2 put the 7 from the gas 0.56 eV (77%) too low, the 5 splittings on the surface 0.29 eV (31%) too low and the 3 recombinations 0.28 eV (22%) too high. In rev-vdW-DF2, 29 differences between them of over 0.2 eV (0.87 on average) were 58% off, and 86% had the right sign. So rev-vdW-DF2 missed our pass mark (0.2 eV and 25%, with differences under 50% off and 85% right in sign). RPBE met it. Trends between faces are barely tested. No measured case had a halogen, a precursor or a large ligand, or was on Mo or a silicide.", "In all 26 whole reactions that were checked against tabulated enthalpies (of metal halides, carbonyls and RuO₄), all four methods put the way from the gaseous precursor to the film too far uphill, by a mean 1.6 to 1.9 eV a molecule (47% to 57% of the mean size). Their spread doesn't show this error, and how it's shared among the steps is unknown.", "A random 162 steps were searched again on PET-MAD alone, about three times as hard and from another seed. In rev-vdW-DF2 its top was over 0.1 eV lower (about 14% of a typical barrier) in 24, and that much higher in 11. Only 10 of the lower ones were converged saddles that lead to the products, and those were at most 0.5 eV lower.", "As a test of the program alone, VASP made r²SCAN+rVV10 single points on the same structures for 1099 steps of smaller fragments without spin. Its barriers differed from our DFT code's by a mean 0.004 eV (0.6% of their mean size), and by at most 0.03."], "outcome": "The top is a saddle that was converged on DFT's forces, with a negative curvature along its mode. DFT relaxations from its two sides gave the structures before and after it. Those could stop at 0.05 eV/Å, so either may be a shelf and no true minimum.", "top_above_the_reactants_eV": {"rev-vdW-DF2": 0.77, "r²SCAN+rVV10": 0.86, "optB88-vdW": 0.88, "RPBE": 0.97, "range": "0.20 eV, 23% of their mean size (0.11 eV without RPBE)"}, "reaction_energy_eV": {"rev-vdW-DF2": -0.7, "r²SCAN+rVV10": -0.69, "optB88-vdW": -0.66, "RPBE": -0.51, "range": "0.19 eV, 30% of their mean size (0.04 eV without RPBE)", "signs": "agree"}, "rates": {"about": "By transition-state theory, at kT/h over the highest in free energy of the top and the two sides, with no tunnelling, diffusion or count of equivalent paths. Where two fragments meet, a constant is per site, and is to be multiplied by both coverages. The adsorbate's atoms vibrate harmonically on a rigid slab, with imaginary modes and those under 50 cm⁻¹ raised to that, which understates the entropy of what is loosely bound.", "°C": [200, 300, 400], "forward": {"rev-vdW-DF2_zero_point_change_to_the_top_eV": -0.15, "rev-vdW-DF2_prefactor_over_the_top_at_300_°C_per_s": "6.8e+12", "log10_rate_constant_per_s": {"rev-vdW-DF2": [6.1, 7.3, 8.2], "r²SCAN+rVV10": [5.2, 6.6, 7.5], "optB88-vdW": [5.0, 6.4, 7.4], "RPBE": [4.1, 5.6, 6.7], "range": [2.0, 1.7, 1.5], "range_without_RPBE": [1.1, 0.9, 0.8]}}, "backward": {"rev-vdW-DF2_zero_point_change_to_the_top_eV": -0.06, "rev-vdW-DF2_prefactor_over_the_top_at_300_°C_per_s": "1.0e+13", "log10_rate_constant_per_s": {"rev-vdW-DF2": [-2.1, 0.6, 2.5], "r²SCAN+rVV10": [-3.0, -0.1, 1.9], "optB88-vdW": [-2.8, 0.0, 2.0], "RPBE": [-2.1, 0.6, 2.5], "range": [0.9, 0.7, 0.6], "range_without_RPBE": [0.9, 0.7, 0.6]}}}, "in_rev-vdW-DF2": {"apart": {"Ta(NH)Br*": "Ta to 1 N and 4 Ta; N to 2 Ta", "TaNBr*": "Ta to 2 N and 4 Ta; N to 2 Ta", "H*": "H to 2 Ta"}, "along_the_path": {"before": {"eV_against_the_top_on_the_structures_mesh": -0.57, "parting_N3–H4_Å": 1.02, "bonded": "Ta to 2 N and 4 Ta; N to 2 Ta"}, "top": {"eV_against_the_top_on_the_structures_mesh": 0.0, "parting_N3–H4_Å": 1.3, "bonded": "Ta to 2 N and 4 Ta; N to 2 Ta; H to 1 Ta"}, "after": {"eV_against_the_top_on_the_structures_mesh": -1.07, "parting_N3–H4_Å": 2.37, "bonded": "Ta to 2 N and 4 Ta; N to 2 Ta; H to 2 Ta"}}, "at_the_top": {"bonds_to_the_slab_Å": {"Ta1–N(s)": [1.98, 2.08], "Ta1–Ta(s)": [2.88, 2.98, 3.02, 3.51], "N3–Ta(s)": [2.22, 2.31], "H4–Ta(s)": [1.98]}, "own_bonds_Å": {"Ta1–Br2": 2.46, "Ta1–N3": 1.92, "N3–H4": 1.3}, "bader_charge_e": 0.07, "bader_charges_e": {"Ta1": 1.95, "Br2": -0.56, "N3": -1.32, "H4": -0.0}, "work_function_eV": {"clean": 4.28, "with_it": 4.56}, "d_band_centre_of_the_bonded_atoms_when_clean_eV": 0.95, "largest_move_of_a_slab_atom_Å": 0.21, "wavenumbers_cm-1": "1262i 29 36 104 144 169 267 338 416 669 916 1428", "structure_Å": "Ta1 0.00 0.00 1.05; Br2 -0.36 0.88 3.32; N3 1.41 -1.29 0.84; H4 2.67 -1.46 0.55; Ta(s) -1.67 0.32 -1.27; Ta(s) 0.28 2.93 -0.87; Ta(s) 0.35 -2.38 -0.78; N(s) 0.40 0.89 -0.79; Ta(s) 2.54 0.21 -0.50; N(s) -1.25 -1.26 0.18"}}, "run_times": ["a search for a fragment's poses with the learned potential PET-MAD (100 atoms): 408 s on 16 vCPUs (AMD EPYC).", "a search for a step's saddles with the learned potential PET-MAD (100 atoms): 396 s on 16 vCPUs (Intel Xeon).", "rev-vdW-DF2 search for a saddle and its ends in our DFT code, with the learned potential PET-MAD choosing the steps (100 atoms): 926 s on 16 vCPUs (AMD EPYC).", "rev-vdW-DF2 relaxation of a slab in our DFT code (96 atoms): 72 s on 16 vCPUs (AMD EPYC).", "rev-vdW-DF2 single point on a slab in our DFT code, with a search for lower electronic states, 3 runs (96 to 100 atoms): 51 to 1,028 s each on 16 vCPUs (AMD EPYC, Intel Xeon).", "r²SCAN+rVV10 single point on a slab in our DFT code, with a search for lower electronic states, 2 runs (96 to 100 atoms): 248 to 514 s each on 16 vCPUs (AMD EPYC, Intel Xeon).", "optB88-vdW single point on a slab in our DFT code, with a search for lower electronic states, 2 runs (96 to 100 atoms): 78 to 205 s each on 16 vCPUs (AMD EPYC, Intel Xeon).", "RPBE single point on a slab in our DFT code, with a search for lower electronic states, 2 runs (96 to 100 atoms): 153 to 228 s each on 16 vCPUs (Intel Xeon).", "searches for saddles and their ends with a learned potential, and not DFT (100 atoms): 13 s on one shared H100.", "rev-vdW-DF2 force constants of an adsorbate by finite differences in our DFT code (100 atoms): 1,035 s on 16 vCPUs (Intel Xeon)."]}